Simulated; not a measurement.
{"formula": "W", "space_group": "Im-3m", "property": "the thermal expansion, the Grüneisen parameter, and the volume and bulk modulus when warm", "method": {"name": "quasi-harmonic phonons, starting from the crystal as relaxed in r²SCAN", "program": "The DFT code; the learned potential PET-OMAD; the learned potential PET-MAD; the learned potential PET-OMat", "settings": {"functional": "r2SCAN", "axes": false}, "run_in": "r²SCAN", "by_quantity": ["bulk modulus: r²SCAN, Reuss's bound at 300 K", "Grüneisen parameter, linear thermal expansion: r²SCAN, quasi-harmonic to first order, at 300 K", "heat capacity: r²SCAN, quasi-harmonic to first order, at constant pressure, with the electrons' part, if any, at 300 K", "mean linear thermal expansion: r²SCAN, quasi-harmonic to first order"], "in_general": "Phonons at a few wavevectors are calculated with the crystal pulled and pushed, after relaxing it in the chosen functional. Grüneisen's relation gives the expansion, at the volume of 0 K. Further anharmonicity and magnetic disorder are left out. For 50 simple crystals at 300 K, PBEsol and r²SCAN were typically 5–10% off measurement, and one time in ten a quarter off (Adachi, 2009; Corruccini and Gniewek, 1961; others). The DFT code gives the forces and stresses. Our own scripts take the compliance and the phonons by finite differences, and sum over the modes. Learned potentials, on structures that they relaxed, usually guide the choice of wavevectors and swelling.", "caveats": ["Learned potentials only chose its wavevectors and screened its stability.", "This first-order formula was chosen here over the full quasi-harmonic one because it matched measured expansions better, and this crystal may have been among those compared."]}, "structure": {"cell": {"a": 3.169}, "sites": [["W", "2a", 0, 0, 0]], "relaxed_in": "r²SCAN", "starting_structure": "a measured one from the Crystallography Open Database"}, "values": {"mean_linear_thermal_expansion_at_300_K_by_r²SCAN_in_10⁻⁶/K": 4.2, "mean_linear_thermal_expansion_from_300_to_1000_K_by_r²SCAN_in_10⁻⁶/K": 4.4, "mean_Grüneisen_parameter_at_300_K_by_r²SCAN": 1.61, "thermal_pressure_coefficient_at_300_K_by_r²SCAN_in_MPa/K": 4.03, "Reuss_bulk_modulus_at_300_K_by_r²SCAN_in_GPa": "315.2 (and 319.8 at 0 K without vibrations)", "heat_capacity_at_constant_pressure_at_300_K_by_r²SCAN_in_J/(K·mol_of_atoms)": 24.1, "volume_at_300_K_with_vibrations_by_r²SCAN_in_Å³_per_atom": "15.98 (and 15.91 without them)", "mean_linear_thermal_expansion_at_300_K_in_the_full_quasi-harmonic_approximation_by_r²SCAN_in_10⁻⁶/K": 4.3, "share_of_the_positive_part_of_the_expansion_at_300_K_that_modes_with_a_negative_Grüneisen_parameter_cancel_by_r²SCAN_in_%": 0}, "notes_on_the_results": {"notes": ["Thermal expansion, quasi-harmonic to first order, in the DFT code with r²SCAN. The phonons are frozen waves at 8 special wavevectors, in supercells of up to 6 atoms, with the crystal pulled and pushed by up to 0.8%. The wavevectors were chosen by the learned potentials PET-OMAD and PET-MAD, which give 5.2 and 5.7 × 10⁻⁶/K for the mean coefficient, on structures that the potentials relaxed and DFT didn't. In our tests such a set typically missed a denser one's mean coefficient by 1%, and one time in ten by 4%.", "At 300 K the mean linear coefficient is 4.2 × 10⁻⁶/K. The mean coefficient is 2.8 at 100 K, 3.9 at 200 K, 4.3 at 400 K, 4.4 at 500 K, 4.4 at 700 K, 4.4 at 1000 K and 4.5 at 1300 K, and averages 4.4 from 300 to 1000 K. The modes and the stiffness are kept as at 0 K, so a real crystal's coefficient usually rises further when hot.", "At 300 K the coefficient is the mean Grüneisen parameter, 1.61, times the heat capacity, 2.50 J/(K cm³), over three times the bulk modulus, 318.0 GPa by Reuss's bound, all at the volume that zero-point motion gives at 0 K. The first two multiply to the thermal pressure coefficient, by which the pressure rises at fixed volume: 4.03 MPa/K. The full quasi-harmonic approximation, which lets the crystal soften as it swells and here, as a simplification, takes each frequency as a straight line in the strain, gives 4.3 × 10⁻⁶/K, which is no surer.", "The lowest third of the modes, at 125 cm⁻¹ on average, have a Grüneisen parameter of 1.44, and add 1.3 × 10⁻⁶/K to the mean coefficient. For the middle third (165 cm⁻¹) those are 1.59 and 1.4, and for the highest (200 cm⁻¹) 1.87 and 1.6. In our test, a finer set of wavevectors typically moved such a parameter by under 0.1, but by up to 0.4, and a frequency by up to 6%. No mode at these wavevectors has a negative Grüneisen parameter.", "Zero-point motion changes the static crystal's volume by +0.16%, and warming to 300 K by a further +0.26%, which makes 15.98 Å³ per atom. That takes the bulk modulus from the static crystal's 319.8 GPa to 315.2. The heat capacity at 300 K is 24.0 J/(K·mol of atoms) at constant volume, and 24.1 at constant pressure. Of each, 0.3 is the electrons'.", "The calculated modes' frequencies follow, in cm⁻¹ at the volume of 0 K, with each one's Grüneisen parameter under an even pressure in brackets. At q = (1/6, 1/6, 0), which stands for 7.4% of the zone: 69 (1.41), 73 (1.01), 121 (1.72). At N, which stands for 3.7% of the zone: 129 (2.45), 156 (0.94), 224 (2.13). At q = (1/3, 1/6, 1/6), which stands for 14.8% of the zone: 117 (1.22), 124 (1.40), 177 (1.92). At q = (1/2, 1/3, 1/6), which stands for 29.6% of the zone: 154 (1.38), 163 (1.54), 207 (2.08). At q = (1/2, 1/6, 0), which stands for 14.8% of the zone: 139 (1.74), 143 (1.31), 206 (1.61). At q = (2/3, 1/6, 1/6), which stands for 14.8% of the zone: 165 (1.44), 176 (1.92), 209 (1.75). At q = (1/2, 1/2, 1/3), which stands for 7.4% of the zone: 167 (1.30), 180 (1.72), 200 (2.00). At q = (5/6, 1/6, 0), which stands for 7.4% of the zone: 161 (2.21), 181 (1.39), 195 (2.13). Here q is in the reciprocal axes of the conventional cell.", "In DFT the crystal is stable at the wavevectors that were calculated, near the volume that zero-point motion gives it, and hasn't been tested elsewhere. The electrons are smeared by 0.25 eV, which can hide an instability that comes from states near the Fermi level. The crystal is stable throughout the zone in the learned potentials PET-OMAD, PET-MAD and PET-OMat, on structures that the potentials relaxed and DFT didn't. Left out are defects, melting and other changes of phase, and any anharmonicity beyond the modes' shift with strain."], "on_the_method": {"caveats": ["The wavevectors were chosen by the learned potentials PET-OMAD and PET-MAD, which give 5.2 and 5.7 × 10⁻⁶/K for the mean coefficient, on structures that the potentials relaxed and DFT didn't. In our tests such a set typically missed a denser one's mean coefficient by 1%, and one time in ten by 4%.", "For the middle third (165 cm⁻¹) those are 1.59 and 1.4, and for the highest (200 cm⁻¹) 1.87 and 1.6. In our test, a finer set of wavevectors typically moved such a parameter by under 0.1, but by up to 0.4, and a frequency by up to 6%."]}}, "run_times": {"this_calculation": ["The learned potential PET-OMAD, relaxation, and quasi-harmonic phonons in supercells (1-atom unit cell): 25 s on 4 vCPUs (AMD EPYC).", "The learned potential PET-MAD, relaxation, and quasi-harmonic phonons in supercells (1-atom unit cell): 33 s on 4 vCPUs (AMD EPYC).", "The learned potential PET-OMat, relaxation, and quasi-harmonic phonons in supercells (1-atom unit cell): 26 s on 4 vCPUs (AMD EPYC).", "r²SCAN single point, 24 runs: from 2 s (1 atom, 25×25×25 k-mesh) to 32 s (6 atoms, 288 k-points) on 4 vCPUs, summing to 6.3 min.", "Together these used 31 vCPU-minutes."]}}